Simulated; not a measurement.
{"formula": "Al3S3I", "space_group": "Pnma", "property": "electric field gradients and quadrupole couplings", "method": {"name": "r²SCAN+rVV10", "program": "dft", "known_error": "In our tests on 74 crystals, 83 quadrupole couplings of various elements lay typically 10% from the measured ones, and within 25% four times in five, though small ones can be far off."}, "notes": ["The gradients are for atoms at rest. Vzz is the tensor's principal value of largest size. A coupling is the size of eQVzz/h, for the isotope's tabulated quadrupole moment Q (Stone, IAEA, INDC(NDS)-0833, 2021). A site's number counts its element's sites in the structure's order.", "Spin–orbit coupling is left out, which can move the gradients at and beside I. In our tests it moved some heavy elements' by next to nothing, and Bi's in Bi₂Se₃ by over half.", "The remaining notes are on the crystal's structure and ground state.", "The gap in r²SCAN+rVV10 is typically 20 to 30% too narrow, by our tests."], "caution": "Some of these results are doubtful; see the notes after them.", "structure": {"cell": {"a": 10.637, "b": 3.698, "c": 17.923}, "sites": [["Al", "4c", 0.0235, 0.25, 0.1158], ["Al", "4c", 0.197, 0.25, 0.6275], ["Al", "4c", 0.1306, 0.25, 0.9882], ["S", "4c", 0.0987, 0.25, 0.8596], ["S", "4c", 0.234, 0.25, 0.5025], ["S", "4c", 0.2085, 0.25, 0.1828], ["I", "4c", 0.4692, 0.25, 0.8447]], "relaxed_in": "r²SCAN+rVV10", "starting_structure": "a guess, made by putting other elements into a known structure and scaling its cell"}, "values": {"sites": {"Al1": {"Vzz_1e21_V_per_m2": -2.21, "asymmetry": 0.04, "isotope": "27Al", "quadrupole_coupling_size_MHz": 7.85, "highest_NQR_line_MHz": 2.35}, "Al2": {"Vzz_1e21_V_per_m2": -1.19, "asymmetry": 0.31, "isotope": "27Al", "quadrupole_coupling_size_MHz": 4.22, "highest_NQR_line_MHz": 1.24}, "Al3": {"Vzz_1e21_V_per_m2": -3.41, "asymmetry": 0.18, "isotope": "27Al", "quadrupole_coupling_size_MHz": 12.1, "highest_NQR_line_MHz": 3.6}, "S1": {"Vzz_1e21_V_per_m2": -3.59, "asymmetry": 0.83, "isotope": "33S", "quadrupole_coupling_size_MHz": 6.02, "highest_NQR_line_MHz": 3.33}, "S2": {"Vzz_1e21_V_per_m2": -5.21, "asymmetry": 0.24, "isotope": "33S", "quadrupole_coupling_size_MHz": 8.75, "highest_NQR_line_MHz": 4.42}, "S3": {"Vzz_1e21_V_per_m2": -5.15, "asymmetry": 0.38, "isotope": "33S", "quadrupole_coupling_size_MHz": 8.64, "highest_NQR_line_MHz": 4.42}, "I": {"Vzz_1e21_V_per_m2": 52.4, "asymmetry": 0.3, "Vzz_axis": "towards a neighbouring Al", "isotope": "127I", "quadrupole_coupling_size_MHz": 872, "highest_NQR_line_MHz": 257}}}, "ground_state": {"method": "r²SCAN+rVV10", "program": "dft", "energy_above_hull_meV_per_atom": 67, "magnetic_order": "none"}, "notes_on_the_results": {"notes": ["By Löwdin's projections, I's p orbital along the axis of Vzz holds 1.51 electrons, and the two across it 1.88 each on average. These counts move charge from anions to cations, so they compare only between sites with like neighbours, and to about 0.03 electron. In our tests such counts followed large changes of a gradient, but not always those of about 10%.", "Where the asymmetry is near 1, Vzz's sign and axis say little.", "The remaining notes are on the crystal's structure and ground state.", "The crystal's relaxation moved far from the starting structure."]}, "run_times": {"this_property": ["r²SCAN+rVV10 single point with electric field gradients (28 atoms, 60 k-points): 23 s on 16 vCPUs (Intel Xeon).", "r²SCAN+rVV10 single point (28 atoms, 60 k-points): 21 s on 16 vCPUs (Intel Xeon).", "Together these used 12 vCPU-minutes."]}}